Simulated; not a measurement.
{"formula": "TiSn2O6", "space_group": "P4_2/mnm", "property": "lattice thermal conductivity", "of": {"temperature_K": 300}, "method": {"name": "the phonons' Boltzmann equation with three-phonon, four-phonon and isotope scattering, and wave-like tunnelling between branches, on forces from r²SCAN", "program": "The DFT code, phono3py 4.13 and FourPhonon 1.3, with our own scripts for the force constants", "known_error": "In our test of r²SCAN near 300 K on 44 crystals that are bonded in three dimensions, it lay typically 13% above single crystals' measured values and 50% above polycrystals', and one in ten was off by a factor of 2."}, "notes": ["The crystal is taken as perfectly ordered, and any mixing of its elements on one kind of site, as in a solid solution, would usually lower the conductivity, and greatly if their masses differ widely.", "The conductivity is a mean over directions, for the perfect lattice as it is at 0 K, whether or not that survives to this temperature.", "The force constants were fitted to the forces in 66 randomly displaced supercells, with Born charges found by perturbation theory with r²SCAN.", "The strongest bonds set the cubic forces' share, which says little of a loosely held atom.", "The carriers' medians are weighted by the heat that each mode carries, and that of the free path needn't be the product of the other two. These medians follow whichever modes still carry the heat, so more scattering can raise them.", "Branches are counted from the lowest at each wavevector.", "The phonons' mesh has 405 wavevectors, and a listed mode's share of the heat is that of all its equivalent wavevectors together. The modes nearest Γ also stand for the longer waves that the mesh misses, so their shares, and those of the lowest frequencies, depend on the mesh.", "Tunnelling between branches is in the conductivity, and is left out of the shares of the heat and of the medians.", "The grains' walls are taken to scatter every phonon. The values by axis within one grain have the bulk crystal's tunnelling.", "An element's sites are numbered in the order in which the structure lists them.", "Wavevectors q are in the reciprocal axes of the conventional cell.", "The values leave out spin–orbit coupling.", "The remaining notes are on the crystal's structure and ground state.", "The gap in r²SCAN is typically 20 to 30% too narrow, by our tests."], "values": {"conductivity_W_per_m_K": 19, "conductivity_by_axis_W_per_m_K": {"a": 18, "b": 18, "c": 21}, "isotopically_pure_conductivity_W_per_m_K": 19, "conductivity_in_100_nm_grains_W_per_m_K": 11, "conductivity_by_axis_within_one_100_nm_grain_W_per_m_K": {"a": 10, "b": 10, "c": 11}, "frequency_below_which_heat_is_carried_in_100_nm_grains_cm-1": {"50%": 113, "90%": 269}, "percent_of_heat_by_the_lowest_three_branches_in_100_nm_grains": 50, "lattice_thermal_diffusivity_mm2_per_s": 7.0, "isochoric_heat_capacity_MJ_per_m3_K": 2.67, "heat_carriers": {"median_free_path_nm": 63, "median_speed_km_per_s": 3.8, "median_lifetime_ps": 15, "percent_of_heat_capacity_that_carries_half_the_heat": 1.0}, "frequency_below_which_heat_is_carried_cm-1": {"50%": 81, "90%": 215}, "percent_of_heat_by_frequency_cm-1": {"0 to 50": 20, "50 to 100": 43, "100 to 150": 18, "150 to 200": 8, "200 to 250": 4, "250 to 300": 3, "over 300": 4}, "percent_of_heat_by_branch": {"1": 31, "2": 19, "3": 19, "4": 4, "5": 3, "6": 2, "7 to 54": 22}, "modes_that_carry_the_most_heat": [{"branch": 3, "at": "q = (1/9, 0, 1/5)", "equivalent_wavevectors": 8, "frequency_cm-1": 81, "speed_km_per_s": 7.5, "lifetime_ps": 24, "percent_of_heat": 4.6}, {"branch": 3, "at": "q = (0, 0, 1/5)", "equivalent_wavevectors": 2, "frequency_cm-1": 60, "speed_km_per_s": 8.4, "lifetime_ps": 64, "percent_of_heat": 4.0}, {"branch": 3, "at": "q = (1/9, 0, 0)", "equivalent_wavevectors": 4, "frequency_cm-1": 52, "speed_km_per_s": 6.4, "lifetime_ps": 46, "percent_of_heat": 4.0}, {"branch": 1, "at": "q = (1/9, 0, 0)", "equivalent_wavevectors": 4, "frequency_cm-1": 32, "speed_km_per_s": 4.0, "lifetime_ps": 120, "percent_of_heat": 3.8}, {"branch": 1, "at": "q = (1/9, 0, 1/5)", "equivalent_wavevectors": 8, "frequency_cm-1": 41, "speed_km_per_s": 3.8, "lifetime_ps": 77, "percent_of_heat": 3.6}, {"branch": 1, "at": "q = (1/9, 1/9, 1/5)", "equivalent_wavevectors": 8, "frequency_cm-1": 41, "speed_km_per_s": 3.3, "lifetime_ps": 80, "percent_of_heat": 2.6}, {"branch": 1, "at": "q = (2/9, 1/9, 0)", "equivalent_wavevectors": 8, "frequency_cm-1": 63, "speed_km_per_s": 6.1, "lifetime_ps": 24, "percent_of_heat": 2.4}, {"branch": 2, "at": "q = (1/9, 0, 1/5)", "equivalent_wavevectors": 8, "frequency_cm-1": 54, "speed_km_per_s": 5.1, "lifetime_ps": 27, "percent_of_heat": 2.3}], "heat_capacity_weighted_anharmonic_linewidth_percent_of_frequency": 1.4, "cubic_forces_at_classical_thermal_displacements_percent_of_harmonic": 14, "four_phonon_percent_of_heat_carrying_phonons_scattering": 4, "tunnelling_percent_of_conductivity": 3}, "structure": {"cell": {"a": 4.704, "c": 9.383}, "sites": [["Ti", "2a", 0, 0, 0], ["Sn", "4e", 0, 0, 0.3338], ["O", "4f", 0.2971, 0.2971, 0], ["O", "8j", 0.3089, 0.3089, 0.3395]], "relaxed_in": "r²SCAN", "starting_structure": "a calculated one from the Open Quantum Materials Database"}, "ground_state": {"method": "r²SCAN", "program": "dft", "energy_above_hull_meV_per_atom": 33, "magnetic_order": "none"}, "notes_on_the_results": {"notes": ["The conductivity would be 4% higher without four-phonon scattering, and 1% higher in the relaxation-time approximation.", "Our own correction for the longest sound waves, which phono3py's mesh samples poorly, gives 14% of the conductivity.", "Tunnelling isn't calculated again for the mean values without four-phonon scattering, with one isotope of each element and in grains, but is held at 0.53 W/(m K).", "By the fitted force constants, the lowest optical mode at Γ is 111 cm⁻¹, moving the atoms mostly perpendicular to c, with 94% of its kinetic energy on Sn; and the lowest mode of the waves that double the cell, at Z, is 68 cm⁻¹, moving the atoms mostly perpendicular to c, with 67% of its kinetic energy on Sn, 17% on O (11% on O2) and 16% on Ti.", "A separate calculation of its harmonic spectrum, by frozen waves, found no imaginary mode at its own wavevectors."]}, "run_times": {"this_property": ["Drawing of randomly displaced supercells: 2 s on 4 vCPUs (AMD EPYC).", "r²SCAN single point, 44 runs: from 10 s (54 atoms, 6 k-points) to 2.2 min (90 atoms, 8 k-points) on 4 vCPUs, summing to 29 min.", "r²SCAN single point, 26 runs: from 7 s (90 atoms, 3 k-points) to 45 s (90 atoms, 6 k-points) on 16 vCPUs, summing to 6.6 min.", "r²SCAN DFPT permittivity and Born charges with their ground state (18 atoms, 64 k-points, further k-points of its own for the field's response): 33 s on 4 vCPUs (Intel Xeon 6975P-C).", "phono3py and FourPhonon, phonon Boltzmann transport with three-phonon scattering and randomly sampled four-phonon processes, after a fit of force constants to given forces (18 atoms, 405 three-phonon q-points): 2.7 min on 16 vCPUs (AMD EPYC).", "Together these used 4.4 vCPU-hours."]}}